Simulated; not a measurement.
{"formula": "Cs3RhO3", "space_group": "Cmcm", "property": "refractive index and optical absorption", "method": {"name": "r²SCAN+rVV10 by independent particles, moved to HSE06's gap, without excitons, local fields, phonons or spin–orbit coupling", "program": "dft"}, "notes": ["The onsets share the error of HSE06's gap. In our tests on 13 compounds of Ru, Rh or Os without moments, to which it gave under 2.3 eV, HSE06's gap was always wider than the measured one, by 0.35 eV on average.", "Coordinates of k are in the reciprocal axes of the conventional cell."], "caution": "Some of these results are doubtful; see the notes after them.", "structure": {"cell": {"a": 9.601, "b": 11.923, "c": 6.056}, "sites": [["Cs", "4c", 0, 0.11, 0.25], ["Cs", "8g", 0.1953, 0.3868, 0.25], ["Rh", "4c", 0, 0.7079, 0.25], ["O", "4c", 0, 0.8626, 0.25], ["O", "8g", 0.1688, 0.636, 0.25]], "relaxed_in": "r²SCAN+rVV10", "starting_structure": "a calculated one from the Alexandria database"}, "values": {"refractive_index_at_long_wavelengths": 1.93, "electronic_permittivity": 3.72, "refractive_index_at_589_nm": 2.0, "refractive_index_at_589_nm_by_polarisation": {"along a": 2.06, "along b": 2.02, "along c": 1.91}, "birefringence_at_long_wavelengths": 0.133, "birefringence_at_589_nm": 0.149, "abbe_number": null, "onset_of_direct_absorption_at_1_per_μm_eV": 2.66, "onset_above_band_gap_eV": 0.24, "onset_of_direct_absorption_at_10_per_μm_eV": 3.88, "direct_absorption_at_589_nm_per_μm": 0, "efficiency_of_an_ideal_solar_cell_0.5_μm_thick_by_direct_absorption_percent": 5.8}, "ground_state": {"method": "r²SCAN+rVV10", "program": "dft", "energy_above_hull_meV_per_atom": 16, "magnetic_order": "none"}, "notes_on_the_results": {"notes": ["The shift to HSE06's gap, of 1.39 eV, is probably set by d or f levels. It would then be false for the other transitions, and this spectrum far from the real one.", "Every transition is moved up by 1.39 eV, which makes the least direct gap 2.49 eV, as in HSE06. The band gap in HSE06 is 2.42 eV, and without phonons nothing is absorbed between the two.", "The transition across r²SCAN+rVV10's least direct gap, at the zone-boundary point k = (0.5, 0.5, 0), is forbidden or nearly so: its Kane energy 2|p|²/m is under 0.01 eV. The first transition at that point whose mean Kane energy is 1 eV or more lies 2.40 eV higher.", "Some polarisation reaches 1 per μm at 2.51 eV, but from 2.77 to 2.98 eV none does, and only at 3.18 eV do they all. By axis, it is first reached at 2.64 eV along a, 3.16 eV along b and 2.51 eV along c. In between, the strongest absorption falls back to 0.45 per μm, at 2.87 eV.", "Up to 9 eV, the mean ε₂, smoothed by 0.1 eV, has peaks of 1.5 at 4.1 eV, 6.6 at 5.6 eV, 6.4 at 6.1 eV and 6.1 at 7.9 eV.", "The mean index rises by 0.0709 from 656 to 486 nm, for an Abbe number of 14.1, which doesn't count, since the crystal absorbs at or near those wavelengths.", "Sunlight (AM1.5G) offers 7.3 mA/cm² above the band gap of 2.42 eV, of which a film 500 nm thick on a mirror, with no reflection at its front, absorbs 3.0 by direct transitions. With only the radiative loss of a perfect absorber with that gap, a film's efficiency would be 5.8%. That is as uncertain as the absorption near the edge.", "The shift exceeds the gap that it corrects, so the strength of the absorption near the edge is uncertain.", "A weaker band lies below the main absorption, and the onset at 1 per μm may be either's.", "The remaining notes are on the crystal's structure and ground state.", "The crystal's relaxation began in space group P2_1/m with 14 atoms in the primitive cell, and ended within 0.03 Å of the higher symmetry of space group Cmcm.", "In our tests on compounds of Rh, Ir, Pd, Pt or Au with oxygen or a halogen, so narrow a gap in r²SCAN+rVV10 was typically 45 to 65% narrower than HSE06's, which may itself be too wide."], "on_the_method": {"known_error": "In our test on pyrite, in which so large a shift was set by d levels, this method put the edge of absorption over 1 eV too high."}}, "run_times": {"this_property": ["HSE06 single point with band energies (14 atoms, 54 k-points, bands at 10 k-points): 39 s on 16 vCPUs (AMD EPYC).", "r²SCAN+rVV10 single point with independent-particle optics (14 atoms, 54 k-points, 136 bands, k·p interpolation between the k-points): 95 s on 4 vCPUs (AMD EPYC).", "r²SCAN+rVV10 single point with independent-particle optics (14 atoms, 54 k-points, 1 k-point for the optics, 32 empty bands): 46 s on 4 vCPUs (Intel Xeon).", "Together these used 20 vCPU-minutes."]}}